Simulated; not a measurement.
{"formula": "Y3InP", "space_group": "Pnma", "property": "Bader charges", "method": {"name": "r²SCAN+rVV10, with Bader's analysis of the density", "program": "our DFT code", "known_error": "In our tests on over 100 crystals, our DFT code's and VASP's mean charges of an element differed by 0.01 e in the median, and by about 0.3 e at most, in perchlorates, where our DFT code's match a calculation with all the electrons."}, "notes": ["Sites are numbered by element in the order of the structure's list, and are given only where an element's atoms differ by 0.05 e or more.", "A Bader charge is not an oxidation state: in a salt it's usually smaller, and in an alloy it also counts how the atoms share the space.", "Our own script averages the atoms' charges, and gives any maximum of the density on a bond between two like atoms of a non-metal or metalloid to those atoms.", "Electrons between the atoms, as in an electride, count as an atom's unless the density has a maximum there.", "The remaining notes are on the crystal's structure and ground state.", "r²SCAN+rVV10 can give a metal moments that are too large, or that the real one lacks, and can choose the wrong order."], "caution": "The crystal's structure or ground state is in some doubt; see the notes after the results.", "structure": {"cell": {"a": 8.991, "b": 3.993, "c": 14.954}, "sites": [["Y", "4c", 0.0296, 0.25, 0.1108], ["Y", "4c", 0.1646, 0.25, 0.5108], ["Y", "4c", 0.2966, 0.25, 0.7843], ["In", "4c", 0.4248, 0.25, 0.1723], ["P", "4c", 0.1604, 0.25, 0.9441]], "relaxed_in": "r²SCAN+rVV10", "starting_structure": "a calculated one from the Alexandria database"}, "values": {"mean_charges_e": {"Y": 1.46, "In": -2.21, "P": -2.17}, "charges_of_unlike_sites_e": {"Y1": 1.46, "Y2": 1.49, "Y3": 1.42}, "mean_basin_volumes_Å3": {"Y": 19.4, "In": 45.2, "P": 30.7}}, "ground_state": {"method": "r²SCAN+rVV10", "program": "our DFT code", "energy_above_hull_meV_per_atom": 20, "magnetic_order": "ferromagnetic", "kind_of_order_is_decided_in_this_method": false}, "notes_on_the_results": {"notes": ["The remaining notes are on the crystal's structure and ground state.", "The magnetic order is undecided, since a rougher run with opposed spins, which are slight within the atomic spheres, ended near or below parallel spins and wasn't followed up."]}, "run_times": {"this_property": ["Our DFT code, r²SCAN+rVV10 single point with Bader charges (20 atoms, 180 k-points, spin-polarised): 1.8 min on 16 vCPUs (AMD EPYC)."]}}